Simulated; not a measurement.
{"formula": "Y2Ru2Al", "space_group": "Cmce", "property": "plasma frequency and Fermi velocity", "method": {"name": "r²SCAN", "program": "The DFT code and BoltzTraP2 26.3.1", "known_error": "In our tests on 28 metals, its plasma frequencies missed the measured ones by 13% in the median and were mostly too high, most of all in the magnets Fe and FeSn, at 1.7 and 2.6 times the measured."}, "notes": ["BoltzTraP2 interpolated the bands from 1229 irreducible k-points. The sums over the Fermi surface are at 300 K, without spin–orbit coupling. The plasma frequency is Drude's, unscreened. All electrons are taken to have one mean free path λ, which isn't calculated. Correlations that make electrons heavier are left out."], "values": {"plasma_frequency_eV": 3.09, "rms_fermi_velocity_1e5_m_per_s": 3.44, "resistivity_times_mean_free_path_1e-16_ohm_m2": 19.3, "lowest_plasma_frequency_eV": 2.92, "highest_plasma_frequency_eV": 3.29, "resistivity_times_mean_free_path_along_best_axis_1e-16_ohm_m2": 16.1, "resistivity_times_mean_free_path_along_worst_axis_1e-16_ohm_m2": 22.3}, "structure": {"cell": {"a": 5.968, "b": 9.579, "c": 6.998}, "sites": [["Y", "8f", 0, 0.1608, 0.4081], ["Ru", "8e", 0.25, 0.4024, 0.25], ["Al", "4a", 0, 0, 0]], "relaxed_in": "r²SCAN", "starting_structure": "a guess, made by putting other elements into another crystal's structure, and relaxing or resizing it with learned potentials"}, "ground_state": {"method": "r²SCAN", "program": "dft", "energy_above_hull_meV_per_atom": 18, "magnetic_order": "none"}, "notes_on_the_results": {"notes": ["The plasma frequency is 3.29 eV along b, 3.05 along a and 2.92 along c, with a root mean square of 3.09. On their own k-mesh, these sums have 0.62 states per eV and atom at the Fermi level.", "The resistivity times λ is 16.1 × 10⁻¹⁶ Ω m² along b, 20.6 along c and 22.3 along a, with a harmonic mean of 19.3.", "The remaining notes are on the crystal's structure and ground state.", "The crystal lies 18 meV per atom above another structure of this formula, one from OQMD in space group Immm."]}, "run_times": {"this_property": ["r²SCAN single point with band energies, 7 runs (10 atoms, 240 k-points): from 13 s (bands at 69 k-points) to 41 s (bands at 1,229 k-points) on 16 vCPUs, summing to 2.4 min.", "BoltzTraP2, band interpolation and Boltzmann transport, 4 runs (10 atoms, 8 bands): from 4 s (69 irreducible k-points) to 9 s (1,229 irreducible k-points) on 4 vCPUs (AMD EPYC), summing to 23 s.", "Together these used 40 vCPU-minutes."]}}